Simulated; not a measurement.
{"title": "Infrared bands before and after a step. Ligand exchange on a hydrogen-ended face, on Si(100)-(2×1), with one H on each dimer atom: Si(nPr)(OMe)₃ binds at Si–H and loses OMe as MeOH", "sort": "ligand exchange on a hydrogen-ended face", "process": "Steps of this sort occur in an inhibitor's adsorption for area-selective deposition. These molecules and this surface are one of many combinations that were calculated for comparison, and need not be a working process.", "equation": "Si–H* + Si(nPr)(OMe)₃ → Si–Si(nPr)(OMe)₂* + MeOH", "notation": "A star marks what is bound to the surface. nPr is propyl and OMe is methoxo.", "surface": "Si(100)-(2×1), with one H on each dimer atom", "molecules": ["Si(nPr)(OMe)₃, trimethoxy(propyl)silane", "MeOH, methanol"], "series": [{"series": "on several surfaces: Si(nPr)(OMe)₃ binds at X–H and loses OMe as MeOH", "what_changes": "the surface", "here": "Si(100)-(2×1), with one H on each dimer atom"}, {"series": "on Si(100)-(2×1), with one H on each dimer atom: Si(nPr)L₃ binds at Si–H and loses L as HL", "what_changes": "the ligand L", "here": "OMe"}, {"series": "on Si(100)-(2×1), with one H on each dimer atom: a precursor of Si binds at Si–H and loses OMe as MeOH", "what_changes": "the rest of the precursor", "here": "Si(nPr)(OMe)₃"}], "method": {"structures": "The slab was cut from the bulk crystal, with 7 atomic layers and an H-capped back. The lowest 2 layers and their H are held. The cell has r²SCAN+rVV10's own lattice constants. This is the flat monohydride, whereas a wafer that was last cleaned in HF is rougher and richer in H. A learned potential (or in a few steps a rule) proposed the step's product, and r²SCAN+rVV10 in our DFT code relaxed it and the surface before the step. Lower forms may exist. The periodic cell is 10.87 by 10.87 Å at 90°, with about 10 Å of vacuum along z. For this record each method relaxed all but the 32 held atoms again, in that same cell, by our quasi-Newton optimiser on VASP's forces, to 0.015 eV/Å unless a doubt says otherwise.", "dft": "Plane-wave PAW DFT in VASP 6.6.1, with a cutoff of 520 eV, a 2×2 mesh of k-points shifted from Γ by 0.5 and 0.5 of a step, Gaussian smearing of 0.01 eV, a dipole correction, and no spin unless a note says so. A value is r²SCAN+rVV10's unless it names another method.", "vibrations": "Each method's force constants are from central differences of its forces, at ±0.03 Å, or ±0.015 Å for an H on C, N, O, F or another H. Only the atoms whose positions are listed move: the added and the reacting groups, some other groups whose bond to H the step stretches, shortens or turns, and some of the atoms that hold them. The others are held in place, and atoms that a translation of the slab relates share their constants.", "bands": "A band gathers nearby modes with one assignment, and gives their summed intensity and their mean wavenumber, weighted by the intensities of r²SCAN+rVV10's modes. Another method's modes, and those with every moving H replaced by D, are matched by overlap, and left out where that is poor. Modes under 300 cm⁻¹ aren't given, nor the slab's own, nor most that are dark because like groups move out of phase. A band's coupling is the kinetic energy that the held neighbours would have as free masses, as a share of its own. It's stated from 4%, where the band is less sure, and the band is left out from 8%, or from 30% for a ligand's own motion. Some that are given still lie among the slab's own phonons, and would mix with them.", "assignments": "Our code makes the assignments, by each bond's share of the potential energy and the bends' kinetic energies. Shares are rough for bends, and for bonds in a ring or a bridge, so a name with a share under half is unsure too. “On” lists a group's bonded neighbours, and a dash says nothing of a bond's order. Symmetric and antisymmetric compare a bridge's bonds to like atoms, and otherwise the like bonds of the atom that is named first. A skeletal bend changes the directions of the named atom's bonds to heavy atoms. Its share is scaled down above 1100 cm⁻¹, where such motion is mostly recoil. A force constant is the Cartesian one between the bond's two atoms, along the bond, and not a valence one.", "intensities": "An intensity is the usual double-harmonic one, per mole of cells, for only the named directions of the field. The normal one is from the slope of the whole cell's dipole, so it includes the slab's screening, and is that for a field in the vacuum. That slope is found from the forces in fields of ±0.1 V/Å. The in-plane one sums both directions, from PBEsol's Born charges by perturbation theory, with no dipole correction. These are rough on so few k-points, and what their sum misses zero by is taken off the slab's own heavy atoms. ", "anharmonicity": "“With anharmonicity” is an estimate for stretches of H, which takes each bond as a Morse oscillator whose exponent is from DFT's forces at ±0.06 Å, with one exponent for all of a carbon's H. It's rough for hydrogen-bonded groups."}, "known_errors": ["Against 31 measured bands of groups on semiconductors, r²SCAN+rVV10's wavenumbers (with anharmonicity for stretches of H, and otherwise harmonic) are a median 0.6% off, or 12 cm⁻¹, with 12 too high. 30 are within 6%, and the worst is 7% off. Of 23 differences of 20 cm⁻¹ or more between like bands, 23 have the right sign, and their median error is 30%. That passed our marks, which were a median of 2.5%, nine in ten within 6%, four signs in five, and differences to 50%.", "Intensities weren't checked on surfaces. In 21 measured bands of 8 small gases, r²SCAN+rVV10's are a median 18% off, and lie between 0.7 and 1.6 times the measured ones, which are themselves unsure by 10 to 20%.", "On 10 structures, letting one more shell of atoms move moved the bands above 1200 cm⁻¹ by a median of under 0.1% (at most 0.9%), and moved or split the lower ones by a median 0.7% (at most 7.4%). The former's intensities of over 10 km/mol changed by a median of under 1% (at most 87%).", "On 10 structures, a cutoff of 800 eV with finer grids (or on a metal a finer k-mesh and semicore shells) moved the bands above 1200 cm⁻¹ by a median 0.4% (at most 0.9%), and moved or split the lower ones by a median 0.2% (at most 2.1%). The former's intensities of over 10 km/mol changed by a median 3% (at most 25%).", "Wavenumbers are unscaled, and are for this one structure at rest, with its periodic images moving in phase. Overtones, Fermi resonances, line widths, temperature, other conformers and sites, and coupling to groups that are held are all left out."], "before_the_step": {"moving_atoms": "SiH", "modes_given": "3 of 6", "bands": [{"assignment": "Si–H stretch of SiH on three Si", "at": "Si55", "modes": 1, "harmonic_per_cm": {"r²SCAN+rVV10": 2156, "rev-vdW-DF2": 2081, "PBEsol": 2095}, "with_anharmonicity_per_cm": 2075, "harmonic_with_D_per_cm": 1551, "bond_Å": {"r²SCAN+rVV10": 1.493, "rev-vdW-DF2": 1.505, "PBEsol": 1.506}, "force_constant_eV_per_Å2": 16.1}, {"assignment": "bend of SiH on three Si", "at": "Si55", "modes": 2, "harmonic_per_cm": {"r²SCAN+rVV10": 619, "rev-vdW-DF2": 592, "PBEsol": 583}, "range_per_cm": [613, 621], "harmonic_with_D_per_cm": 458, "normal_intensity_km_per_mol": {"r²SCAN+rVV10": 0.2, "rev-vdW-DF2": 0.2, "PBEsol": 0.1}}], "agreement": "rev-vdW-DF2's wavenumbers lie a mean 3.9% below r²SCAN+rVV10's. PBEsol's wavenumbers lie a mean 4.3% below r²SCAN+rVV10's.", "positions_Å": "Si55 8.66 10.36 13.69; H79 8.28 10.74 15.09"}, "after_the_step": {"moving_atoms": "Si₂C₅H₁₃O₂", "modes_given": "46 of 66", "bands": [{"assignment": "antisymmetric C–H stretch of CH₃ on O", "at": "C97 C102", "modes": 2, "harmonic_per_cm": {"r²SCAN+rVV10": 3092, "rev-vdW-DF2": 3004, "PBEsol": 3010}, "range_per_cm": [3090, 3094], "with_anharmonicity_per_cm": 2958, "harmonic_with_D_per_cm": 2292, "normal_intensity_km_per_mol": {"r²SCAN+rVV10": 2.6, "rev-vdW-DF2": 2.2, "PBEsol": 1.6}, "in_plane_intensity_km_per_mol": {"PBEsol": 56}, "bond_Å": {"r²SCAN+rVV10": 1.092, "rev-vdW-DF2": 1.101, "PBEsol": 1.104}, "force_constant_eV_per_Å2": 30.0}, {"assignment": "antisymmetric C–H stretch of CH₃ on C", "at": "C82", "modes": 2, "harmonic_per_cm": {"r²SCAN+rVV10": 3086, "rev-vdW-DF2": 2998, "PBEsol": 3019}, "with_anharmonicity_per_cm": 2956, "harmonic_with_D_per_cm": 2285, "normal_intensity_km_per_mol": {"r²SCAN+rVV10": 19, "rev-vdW-DF2": 18, "PBEsol": 11}, "in_plane_intensity_km_per_mol": {"PBEsol": 51}, "bond_Å": {"r²SCAN+rVV10": 1.094, "rev-vdW-DF2": 1.103, "PBEsol": 1.104}, "force_constant_eV_per_Å2": 29.6}, {"assignment": "antisymmetric C–H stretch of CH₂ on C and Si", "at": "C84", "share_percent": 60, "mixed_with": "antisymmetric C–H stretch of CH₂ on two C (34%)", "modes": 1, "harmonic_per_cm": {"r²SCAN+rVV10": 3043, "rev-vdW-DF2": 2959, "PBEsol": 2983}, "with_anharmonicity_per_cm": 2913, "harmonic_with_D_per_cm": 2251, "normal_intensity_km_per_mol": {"r²SCAN+rVV10": 5.4, "rev-vdW-DF2": 4.5, "PBEsol": 2.9}, "in_plane_intensity_km_per_mol": {"PBEsol": 13}, "bond_Å": {"r²SCAN+rVV10": 1.099, "rev-vdW-DF2": 1.107, "PBEsol": 1.108}, "force_constant_eV_per_Å2": 28.7}, {"assignment": "antisymmetric C–H stretch of CH₃ on O", "at": "C97 C102", "modes": 2, "harmonic_per_cm": {"r²SCAN+rVV10": 3043, "rev-vdW-DF2": 2958, "PBEsol": 2963}, "range_per_cm": [3040, 3048], "with_anharmonicity_per_cm": 2910, "harmonic_with_D_per_cm": 2255, "normal_intensity_km_per_mol": {"r²SCAN+rVV10": 6.4, "rev-vdW-DF2": 5.3, "PBEsol": 3.2}, "in_plane_intensity_km_per_mol": {"PBEsol": 98}, "bond_Å": {"r²SCAN+rVV10": 1.096, "rev-vdW-DF2": 1.105, "PBEsol": 1.107}, "force_constant_eV_per_Å2": 28.9}, {"assignment": "antisymmetric C–H stretch of CH₂ on two C", "at": "C83", "share_percent": 59, "mixed_with": "antisymmetric C–H stretch of CH₂ on C and Si (38%)", "modes": 1, "harmonic_per_cm": {"r²SCAN+rVV10": 3023, "rev-vdW-DF2": 2939, "PBEsol": 2955}, "with_anharmonicity_per_cm": 2892, "harmonic_with_D_per_cm": 2236, "normal_intensity_km_per_mol": {"r²SCAN+rVV10": 0.7, "rev-vdW-DF2": 1.6, "PBEsol": 0.9}, "in_plane_intensity_km_per_mol": {"PBEsol": 8.9}, "bond_Å": {"r²SCAN+rVV10": 1.096, "rev-vdW-DF2": 1.106, "PBEsol": 1.107}, "force_constant_eV_per_Å2": 28.8}, {"assignment": "symmetric C–H stretch of CH₃ on C", "at": "C82", "modes": 1, "harmonic_per_cm": {"r²SCAN+rVV10": 3010, "rev-vdW-DF2": 2930, "PBEsol": 2942}, "with_anharmonicity_per_cm": 2881, "harmonic_with_D_per_cm": 2162, "normal_intensity_km_per_mol": {"r²SCAN+rVV10": 13, "rev-vdW-DF2": 11, "PBEsol": 11}, "in_plane_intensity_km_per_mol": {"PBEsol": 17}, "bond_Å": {"r²SCAN+rVV10": 1.094, "rev-vdW-DF2": 1.103, "PBEsol": 1.104}, "force_constant_eV_per_Å2": 29.6}, {"assignment": "symmetric C–H stretch of CH₂ on C and Si", "at": "C84", "share_percent": 75, "mixed_with": "C–H stretch of CH₂ on two C (23%)", "modes": 1, "harmonic_per_cm": {"r²SCAN+rVV10": 2995, "rev-vdW-DF2": 2916, "PBEsol": 2934}, "with_anharmonicity_per_cm": 2864, "harmonic_with_D_per_cm": 2178, "normal_intensity_km_per_mol": {"r²SCAN+rVV10": 19, "rev-vdW-DF2": 11, "PBEsol": 5.1}, "in_plane_intensity_km_per_mol": {"PBEsol": 11}, "bond_Å": {"r²SCAN+rVV10": 1.099, "rev-vdW-DF2": 1.107, "PBEsol": 1.108}, "force_constant_eV_per_Å2": 28.7}, {"assignment": "symmetric C–H stretch of CH₂ on two C", "at": "C83", "share_percent": 73, "mixed_with": "symmetric C–H stretch of CH₂ on C and Si (25%)", "modes": 1, "harmonic_per_cm": {"r²SCAN+rVV10": 2983, "rev-vdW-DF2": 2900, "PBEsol": 2899}, "with_anharmonicity_per_cm": 2852, "harmonic_with_D_per_cm": 2172, "normal_intensity_km_per_mol": {"r²SCAN+rVV10": 11, "rev-vdW-DF2": 10, "PBEsol": 12}, "in_plane_intensity_km_per_mol": {"PBEsol": 6.3}, "bond_Å": {"r²SCAN+rVV10": 1.098, "rev-vdW-DF2": 1.107, "PBEsol": 1.11}, "force_constant_eV_per_Å2": 28.0}, {"assignment": "symmetric C–H stretch of CH₃ on O", "at": "C97 C102", "modes": 2, "harmonic_per_cm": {"r²SCAN+rVV10": 2968, "rev-vdW-DF2": 2886, "PBEsol": 2880}, "range_per_cm": [2962, 2983], "by_field_per_cm": {"normal": 2977, "in_plane": 2966}, "with_anharmonicity_per_cm": 2833, "harmonic_with_D_per_cm": 2129, "normal_intensity_km_per_mol": {"r²SCAN+rVV10": 27, "rev-vdW-DF2": 29, "PBEsol": 33}, "in_plane_intensity_km_per_mol": {"PBEsol": 130}, "bond_Å": {"r²SCAN+rVV10": 1.097, "rev-vdW-DF2": 1.106, "PBEsol": 1.109}, "force_constant_eV_per_Å2": 28.6}, {"assignment": "antisymmetric deformation of CH₃ on C", "at": "C82", "modes": 2, "harmonic_per_cm": {"r²SCAN+rVV10": 1486, "rev-vdW-DF2": 1443, "PBEsol": 1421}, "range_per_cm": [1483, 1487], "harmonic_with_D_per_cm": 1065, "normal_intensity_km_per_mol": {"r²SCAN+rVV10": 3.3, "rev-vdW-DF2": 3.9, "PBEsol": 3.3}, "in_plane_intensity_km_per_mol": {"PBEsol": 12}}, {"assignment": "antisymmetric deformation of CH₃ on O", "at": "C97 C102", "modes": 3, "harmonic_per_cm": {"r²SCAN+rVV10": 1483, "rev-vdW-DF2": 1438, "PBEsol": 1416}, "range_per_cm": [1478, 1487], "harmonic_with_D_per_cm": 1069, "normal_intensity_km_per_mol": {"r²SCAN+rVV10": 4.6, "rev-vdW-DF2": 3.7, "PBEsol": 4.5}, "in_plane_intensity_km_per_mol": {"PBEsol": 11}}, {"assignment": "scissor of CH₂ on two C", "at": "C83", "share_percent": 47, "mixed_with": "antisymmetric deformation of CH₃ on O (31%)", "modes": 1, "harmonic_per_cm": {"r²SCAN+rVV10": 1464, "rev-vdW-DF2": 1421, "PBEsol": 1398}, "normal_intensity_km_per_mol": {"r²SCAN+rVV10": 0.6, "rev-vdW-DF2": 0.6, "PBEsol": 0.3}, "in_plane_intensity_km_per_mol": {"PBEsol": 16}}, {"assignment": "umbrella of CH₃ on O", "at": "C97 C102", "share_percent": 62, "mixed_with": "antisymmetric deformation of CH₃ on O (22%)", "modes": 3, "harmonic_per_cm": {"r²SCAN+rVV10": 1462, "rev-vdW-DF2": 1419, "PBEsol": 1395}, "range_per_cm": [1459, 1467], "normal_intensity_km_per_mol": {"r²SCAN+rVV10": 1.0, "rev-vdW-DF2": 1.0, "PBEsol": 2.6}, "in_plane_intensity_km_per_mol": {"PBEsol": 49}}, {"assignment": "scissor of CH₂ on C and Si", "at": "C84", "modes": 1, "harmonic_per_cm": {"r²SCAN+rVV10": 1426, "rev-vdW-DF2": 1388, "PBEsol": 1363}, "normal_intensity_km_per_mol": {"r²SCAN+rVV10": 3.0, "rev-vdW-DF2": 2.7, "PBEsol": 2.7}, "in_plane_intensity_km_per_mol": {"PBEsol": 3.3}}, {"assignment": "umbrella of CH₃ on C", "at": "C82", "modes": 1, "harmonic_per_cm": {"r²SCAN+rVV10": 1390, "rev-vdW-DF2": 1356, "PBEsol": 1333}, "normal_intensity_km_per_mol": {"r²SCAN+rVV10": 1.4, "rev-vdW-DF2": 1.2, "PBEsol": 2.4}, "in_plane_intensity_km_per_mol": {"PBEsol": 4.3}}, {"assignment": "wag of CH₂ on two C", "at": "C83", "share_percent": 66, "modes": 1, "harmonic_per_cm": {"r²SCAN+rVV10": 1353, "rev-vdW-DF2": 1316, "PBEsol": 1299}, "normal_intensity_km_per_mol": {"r²SCAN+rVV10": 2.1, "rev-vdW-DF2": 1.8, "PBEsol": 1.7}, "in_plane_intensity_km_per_mol": {"PBEsol": 5.0}}, {"assignment": "twist of CH₂ on two C", "at": "C83", "share_percent": 70, "modes": 1, "harmonic_per_cm": {"r²SCAN+rVV10": 1322, "rev-vdW-DF2": 1279, "PBEsol": 1264}, "harmonic_with_D_per_cm": 970, "normal_intensity_km_per_mol": {"r²SCAN+rVV10": 0.0, "rev-vdW-DF2": 0.0, "PBEsol": 0.0}, "in_plane_intensity_km_per_mol": {"PBEsol": 5.3}}, {"assignment": "twist of CH₂ on C and Si", "at": "C84", "share_percent": 36, "mixed_with": "rock of CH₃ on C (36%)", "modes": 1, "harmonic_per_cm": {"r²SCAN+rVV10": 1225, "rev-vdW-DF2": 1189, "PBEsol": 1172}, "harmonic_with_D_per_cm": 1001, "normal_intensity_km_per_mol": {"r²SCAN+rVV10": 0.8, "rev-vdW-DF2": 0.8, "PBEsol": 0.7}, "in_plane_intensity_km_per_mol": {"PBEsol": 1.7}}, {"assignment": "wag of CH₂ on C and Si", "at": "C84", "share_percent": 66, "mixed_with": "rock of CH₃ on C (16%)", "modes": 1, "harmonic_per_cm": {"r²SCAN+rVV10": 1209, "rev-vdW-DF2": 1176, "PBEsol": 1158}, "harmonic_with_D_per_cm": 1008, "normal_intensity_km_per_mol": {"r²SCAN+rVV10": 0.0, "rev-vdW-DF2": 0.0, "PBEsol": 0.3}, "in_plane_intensity_km_per_mol": {"PBEsol": 27}}, {"assignment": "rock of CH₃ on O", "at": "C97 C102", "modes": 4, "harmonic_per_cm": {"r²SCAN+rVV10": 1194, "rev-vdW-DF2": 1158, "PBEsol": 1149}, "range_per_cm": [1165, 1196], "harmonic_with_D_per_cm": 926, "normal_intensity_km_per_mol": {"r²SCAN+rVV10": 1.6, "rev-vdW-DF2": 1.2, "PBEsol": 5.0}, "in_plane_intensity_km_per_mol": {"PBEsol": 230}}, {"assignment": "O–C stretch of CH₃ on O", "at": "C97 C102", "share_percent": 51, "mixed_with": "C–C stretch of CH₂ on C and Si (16%)", "modes": 3, "harmonic_per_cm": {"r²SCAN+rVV10": 1087, "rev-vdW-DF2": 1057, "PBEsol": 1077}, "range_per_cm": [1077, 1104], "by_field_per_cm": {"normal": 1078, "in_plane": 1087}, "harmonic_with_D_per_cm": 1039, "normal_intensity_km_per_mol": {"r²SCAN+rVV10": 43, "rev-vdW-DF2": 38, "PBEsol": 38}, "in_plane_intensity_km_per_mol": {"PBEsol": 590}, "bond_Å": {"r²SCAN+rVV10": 1.421, "rev-vdW-DF2": 1.428, "PBEsol": 1.418}, "force_constant_eV_per_Å2": 20.5}, {"assignment": "C–C stretch of CH₃ on C", "at": "C82", "share_percent": 63, "mixed_with": "wag of CH₂ on C and Si (19%)", "modes": 1, "harmonic_per_cm": {"r²SCAN+rVV10": 1048, "rev-vdW-DF2": 1023, "PBEsol": 1029}, "normal_intensity_km_per_mol": {"r²SCAN+rVV10": 0.0, "rev-vdW-DF2": 0.0, "PBEsol": 0.3}, "in_plane_intensity_km_per_mol": {"PBEsol": 17}, "bond_Å": {"r²SCAN+rVV10": 1.522, "rev-vdW-DF2": 1.527, "PBEsol": 1.52}, "force_constant_eV_per_Å2": 18.5}, {"assignment": "twist of CH₂ on C and Si", "at": "C84", "share_percent": 48, "mixed_with": "rock of CH₃ on C (29%)", "modes": 1, "harmonic_per_cm": {"r²SCAN+rVV10": 993, "rev-vdW-DF2": 970, "PBEsol": 954}, "harmonic_with_D_per_cm": 732, "normal_intensity_km_per_mol": {"r²SCAN+rVV10": 5.4, "rev-vdW-DF2": 4.9, "PBEsol": 5.7}, "in_plane_intensity_km_per_mol": {"PBEsol": 13}}, {"assignment": "C–C stretch of CH₂ on C and Si", "at": "C84", "share_percent": 31, "mixed_with": "rock of CH₃ on C (24%); C–C stretch of CH₃ on C (23%)", "modes": 1, "harmonic_per_cm": {"r²SCAN+rVV10": 908, "rev-vdW-DF2": 885, "PBEsol": 887}, "harmonic_with_D_per_cm": 715, "normal_intensity_km_per_mol": {"r²SCAN+rVV10": 1.4, "rev-vdW-DF2": 1.3, "PBEsol": 1.5}, "in_plane_intensity_km_per_mol": {"PBEsol": 1.5}, "bond_Å": {"r²SCAN+rVV10": 1.529, "rev-vdW-DF2": 1.533, "PBEsol": 1.526}, "force_constant_eV_per_Å2": 17.3}, {"assignment": "antisymmetric Si–O stretch of O on C and Si", "at": "O98 O103", "share_percent": 58, "mixed_with": "O–C stretch of CH₃ on O (16%)", "modes": 1, "harmonic_per_cm": {"r²SCAN+rVV10": 811, "rev-vdW-DF2": 783, "PBEsol": 792}, "harmonic_with_D_per_cm": 773, "bond_Å": {"r²SCAN+rVV10": 1.647, "rev-vdW-DF2": 1.663, "PBEsol": 1.658}, "force_constant_eV_per_Å2": 23.3}, {"assignment": "rock of CH₃ on C", "at": "C82", "share_percent": 24, "mixed_with": "rock of CH₂ on two C (20%); rock of CH₂ on C and Si (18%)", "modes": 1, "harmonic_per_cm": {"r²SCAN+rVV10": 794, "rev-vdW-DF2": 773, "PBEsol": 762}, "normal_intensity_km_per_mol": {"r²SCAN+rVV10": 12, "rev-vdW-DF2": 18, "PBEsol": 8.2}, "in_plane_intensity_km_per_mol": {"PBEsol": 16}}, {"assignment": "symmetric Si–O stretch of O on C and Si", "at": "O98", "share_percent": 47, "mixed_with": "Si–C stretch of CH₂ on C and Si (28%)", "modes": 1, "harmonic_per_cm": {"r²SCAN+rVV10": 764, "rev-vdW-DF2": 736, "PBEsol": 746}, "normal_intensity_km_per_mol": {"r²SCAN+rVV10": 0.0, "rev-vdW-DF2": 0.0, "PBEsol": 0.2}, "bond_Å": {"r²SCAN+rVV10": 1.645, "rev-vdW-DF2": 1.66, "PBEsol": 1.656}, "force_constant_eV_per_Å2": 23.6}, {"assignment": "rock of CH₂ on C and Si", "at": "C84", "share_percent": 33, "mixed_with": "symmetric Si–O stretch of O on C and Si (21%)", "modes": 2, "harmonic_per_cm": {"r²SCAN+rVV10": 700, "rev-vdW-DF2": 677, "PBEsol": 676}, "range_per_cm": [672, 701], "normal_intensity_km_per_mol": {"r²SCAN+rVV10": 34, "rev-vdW-DF2": 30, "PBEsol": 33}, "in_plane_intensity_km_per_mol": {"PBEsol": 79}}, {"assignment": "Si–Si stretch of Si on C, two O and Si", "at": "Si81", "share_percent": 49, "mixed_with": "motion of the slab's own bonds (24%)", "modes": 1, "harmonic_per_cm": {"r²SCAN+rVV10": 485, "rev-vdW-DF2": 469, "PBEsol": 466}, "harmonic_with_D_per_cm": 456, "bond_Å": {"r²SCAN+rVV10": 2.353, "rev-vdW-DF2": 2.366, "PBEsol": 2.364}, "force_constant_eV_per_Å2": 8.7}, {"assignment": "skeletal bend at Si on C, two O and Si", "at": "Si81", "share_percent": 44, "mixed_with": "skeletal bend at Si on four Si (19%)", "modes": 1, "harmonic_per_cm": {"r²SCAN+rVV10": 422, "rev-vdW-DF2": 404, "PBEsol": 401}, "harmonic_with_D_per_cm": 403, "normal_intensity_km_per_mol": {"r²SCAN+rVV10": 1.6, "rev-vdW-DF2": 1.6, "PBEsol": 1.6}}, {"assignment": "skeletal bend at Si on C, two O and Si", "at": "Si81", "share_percent": 42, "mixed_with": "skeletal bend at CH₂ on two C (24%)", "coupling_percent": 5, "modes": 1, "harmonic_per_cm": {"r²SCAN+rVV10": 307, "rev-vdW-DF2": 293, "PBEsol": 287}, "harmonic_with_D_per_cm": 279, "normal_intensity_km_per_mol": {"r²SCAN+rVV10": 0.0, "rev-vdW-DF2": 0.0, "PBEsol": 0.0}}], "strongest_left_out_for_their_coupling": ["skeletal bend at Si on C, two O and Si"], "agreement": "rev-vdW-DF2's wavenumbers lie a mean 3.0% below r²SCAN+rVV10's, and it agrees on the order of 90 of 90 pairs of bands 20 to 200 cm⁻¹ apart. PBEsol's wavenumbers lie a mean 3.4% below r²SCAN+rVV10's, and it agrees on the order of 90 of 90 pairs of bands 20 to 200 cm⁻¹ apart.", "positions_Å": "Si55 8.65 10.37 13.72; Si81 8.11 11.00 15.92; C82 11.81 10.27 17.84; C83 10.78 10.91 16.92; C84 9.35 10.41 17.17; H85 12.81 10.65 17.65; H86 11.57 10.46 18.89; H87 11.83 9.18 17.70; H88 10.81 12.00 17.03; H89 11.06 10.71 15.88; H90 9.33 9.31 17.16; H91 9.01 10.71 18.17; C97 5.42 10.73 15.91; O98 6.68 10.39 16.46; H99 5.44 10.77 14.81; H100 4.69 9.98 16.21; H101 5.09 11.71 16.28; C102 7.79 13.47 16.93; O103 8.03 12.65 15.79; H104 7.52 14.47 16.57; H105 6.97 13.08 17.54; H106 8.69 13.55 17.55"}, "difference_spectrum": {"about": "r²SCAN+rVV10's harmonic spectrum of the moving groups alone, after the step less before, for a field along the normal, with Gaussian lines 20 cm⁻¹ wide at half height. These are its largest peaks above 950 cm⁻¹ that come from the bands given, each as the km/mol of one line of the same height. A band that only shifts makes a loss beside a gain, though one of the two can be too low or too weak to be listed. Gases aren't included. Nor are any groups that were held, whose intensities can change by as much or more, as an adsorbate screens or turns them.", "peaks": [{"per_cm": 3086, "gain": 20, "mostly": "antisymmetric C–H stretch of CH₃ on C"}, {"per_cm": 3042, "gain": 11, "mostly": "antisymmetric C–H stretch of CH₃ on O"}, {"per_cm": 2987, "gain": 40, "mostly": "symmetric C–H stretch of CH₃ on O"}, {"per_cm": 2156, "mostly": "Si–H stretch of SiH on three Si"}, {"per_cm": 1482, "gain": 7.6, "mostly": "antisymmetric deformation of CH₃ on C"}, {"per_cm": 1426, "gain": 3.0, "mostly": "scissor of CH₂ on C and Si"}, {"per_cm": 1390, "gain": 1.4, "mostly": "umbrella of CH₃ on C"}, {"per_cm": 1353, "mostly": "wag of CH₂ on two C"}, {"per_cm": 1191, "gain": 1.5, "mostly": "rock of CH₃ on O"}, {"per_cm": 1077, "gain": 42, "mostly": "O–C stretch of CH₃ on O"}, {"per_cm": 993, "gain": 5.4, "mostly": "twist of CH₂ on C and Si"}], "held_groups": "By PBEsol's forces in fields of ±0.1 V/Å, and with each bond as a local mode, the held bonds' stretches' summed normal intensity goes from 95 to 77 km/mol for 7 Si–H."}, "run_times": ["r²SCAN+rVV10 relaxation in VASP, after a rough warm-up in PBEsol, 2 runs (80 to 100 atoms): 353 to 1,397 s each on 32 vCPUs (AMD EPYC).", "r²SCAN+rVV10 force constants and dipole derivatives by finite differences in VASP, after a rough warm-up in PBEsol, 9 runs (80 to 100 atoms): 1,441 to 6,156 s each on 32 vCPUs (AMD EPYC, Intel Xeon).", "r²SCAN+rVV10 forces in two fields along the normal in VASP, after a rough warm-up in PBEsol, 2 runs (80 to 100 atoms): 317 to 632 s each on 32 vCPUs (AMD EPYC).", "rev-vdW-DF2 relaxation in VASP, after a rough warm-up in PBEsol, 2 runs (80 to 100 atoms): 439 to 907 s each on 16 vCPUs (AMD EPYC, Intel Xeon).", "rev-vdW-DF2 force constants and dipole derivatives by finite differences in VASP, after a rough warm-up in PBEsol, 5 runs (80 to 100 atoms): 1,225 to 5,523 s each on 16 vCPUs (AMD EPYC, Intel Xeon).", "rev-vdW-DF2 forces in two fields along the normal in VASP, after a rough warm-up in PBEsol, 2 runs (80 to 100 atoms): 782 to 817 s each on 16 vCPUs (AMD EPYC, Intel Xeon).", "PBEsol relaxation in VASP, after a rough warm-up in PBEsol, 2 runs (80 to 100 atoms): 270 to 629 s each on 16 vCPUs (AMD EPYC).", "PBEsol force constants and dipole derivatives by finite differences in VASP, after a rough warm-up in PBEsol, 5 runs (80 to 100 atoms): 920 to 18,693 s each on 16 vCPUs (AMD EPYC, Intel Xeon).", "PBEsol Born charges by perturbation theory in VASP, after a rough warm-up in PBEsol, 2 runs (80 to 100 atoms): 1,192 to 1,722 s each on 16 vCPUs (AMD EPYC, Intel Xeon).", "PBEsol forces in two fields along the normal in VASP, after a rough warm-up in PBEsol, 2 runs (80 to 100 atoms): 228 to 618 s each on 16 vCPUs (AMD EPYC)."]}